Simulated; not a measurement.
{"material": "amorphous SiO₂/largely crystalline HfO₂ with an oxide layer of Ho, at 3.6×10¹⁴ cations/cm²", "family": "thinner and thicker dipole layers between amorphous silica and largely crystalline hafnia", "design": {"dopant": "Ho", "codopant": null, "share": 50, "cations": 4}, "added_cations_1e14_per_cm2": {"Ho": 3.63}, "method": "Learned potentials made this structure. NEP89 quenched the two films, and PET-MAD relaxed them, and then, with every mass set to 25 u, melted the middle of the stack at 5000 K, held it at 3200 K for 4.5 ps, cooled it to 1400 K in 9 ps and then to 100 K, and relaxed it. r²SCAN in our DFT code at 500 eV (PAW, Γ point, dipole correction) then relaxed it for up to 12 steps, towards 0.12 eV/Å. Atoms tagged 0 stayed where the potentials put them, and those tagged 2 moved as one body. The undoped stacks' and crystalline oxides' values were calculated beforehand in our DFT code, with the same PAW files. A threshold shift is the vacuum step of a blank, which is the same stack with a layer of HfO₂, less this stack's. The learned potential is poor for open 4f shells, so it melted Y in place of Ho, and only the DFT relaxation tells the two apart. There Ho is trivalent, with its 4f electrons held in the core, so their levels are left out of the gap. The blank's layer has as many cations as this one. What HSE06 adds to the blank is taken from a blank with eight. No cell was tested for whether bonds still join the silica to the hafnia.", "check_against_measurements": "At this dose the method failed its check. With La, Al and Y, mean shifts from the blank were 0.165 V off, where predicting no shift gives 0.166, though the three came out in the measured order. From the stack with no layer, which wasn't the check's zero, they were 0.05 V off. The measured values were interpolated or scaled from other doses, and the other elements and quantities are unchecked at this one. No measured shift was compared for Ho.", "limits": "There is no silicon channel, gate metal or fixed charge, and the layer was put at the interface by hand. The potentials have no explicit long-range electrostatics. PET-MAD's energies favour large dipoles more than r²SCAN's do, so it probably exaggerates differences between layers. The slab's free faces can set its gap. The melt's height is fixed by an assumed volume for each oxide, which the added thickness mostly repeats.", "note": "This is one small glass. Its step scatters from glass to glass by 0.6 to 1.2 V, depending on the layer, so only the mean of many is a prediction. A state's shares are as our DFT code divides it among the atoms, and another division would give other shares.", "caution": "Some of these results are doubtful; see the notes after them.", "zero_of_the_shifts": "The blank only adds HfO₂ to HfO₂, which should shift nothing, yet its vacuum step lies 0.21 ± 0.05 V from that of the stack with no layer, for an unknown cause. So the zero of these shifts is unsure by about that much, and those from the blank were mostly more negative than the measured ones. This layer's mean shift is negative from the blank and positive from the stack with no layer, so the calculation doesn't show which way it moves a threshold.", "threshold_shift_of_all_cells_V": {"mean": -0.063, "standard_error": 0.062, "cells": 128, "mean_from_the_stack_with_no_layer": 0.15}, "r2SCAN": {"vacuum_step_hafnia_less_silica_eV": -0.004, "slab_gap_eV": 3.196, "highest_filled_state_shares": {"O": 0.95, "Si": 0.0, "Hf": 0.04, "Ho": 0.01}, "lowest_empty_state_shares": {"O": 0.6, "Si": 0.37, "Hf": 0.0, "Ho": 0.03}, "threshold_shift_V": -1.116, "largest_force_left_eV_per_angstrom": 0.58, "dopants": {"Ho": {"effective_coordination_number": 5.09, "oxygen_bond_angstrom": 2.228, "share_of_its_oxygens_on_Si": 0.53, "share_of_its_oxygens_on_Hf": 0.59}}, "Si_O_Si_bridges": 44, "oxygens_on_one_Si": 7, "O_O_bonds": 0}, "HSE06_on_that_structure": {"vacuum_step_hafnia_less_silica_eV": -0.059, "slab_gap_eV": 4.22}, "structure_from_the_learned_potentials": {"cell_angstrom": [10.5, 10.5, 28.0], "elements": "O O O O Si O O Si O O O Si O O Si O O Si O O O O O O O O O O Si O Si O Si O O Si O Si O O O O Si O Si O O Si O O Si Si Si O O Si O O O O O Si Si O Si Si O Si Si Si O O O O O O O O O O O Hf Hf O Hf Hf O O O O O O O O O O O O O Hf O Hf O Hf O O O Hf O O O O Hf O O O O O Hf O Hf O Hf Hf Hf Hf Hf Hf Hf Hf O O O Hf Hf O O Hf O O O Hf O Hf O O O Ho Ho Ho O O O Ho", "tags": "1011110101001111001100110100100110001000100101010101011100000001010010011121111122212121112221212222221212111222111122121121111121221222222211121111111111", "positions_angstrom": [[1.274, 2.061, 9.987], [8.316, 8.392, 5.648], [4.932, 4.43, 12.343], [2.982, 2.908, 11.89], [1.564, 2.224, 11.571], [7.32, 7.377, 18.079], [6.318, 6.711, 5.469], [3.49, 4.029, 13.037], [1.421, 1.264, 5.723], [8.91, 0.48, 14.757], [6.534, 1.057, 6.148], [5.37, 5.598, 6.161], [5.056, 8.842, 10.046], [4.521, 5.16, 9.767], [7.576, 8.963, 11.759], [8.926, 4.929, 12.48], [9.181, 1.003, 5.79], [1.27, 0.757, 9.02], [8.412, 2.318, 12.601], [1.79, 0.736, 12.228], [0.269, 9.429, 5.924], [5.67, 9.144, 5.956], [8.424, 7.608, 12.261], [3.148, 7.339, 9.409], [2.613, 5.385, 7.764], [6.796, 5.807, 11.132], [7.86, 4.992, 8.326], [8.038, 2.604, 7.506], [5.205, 5.526, 11.208], [3.978, 0.631, 5.924], [2.709, 4.539, 6.38], [9.208, 6.235, 10.202], [3.848, 7.993, 10.738], [3.137, 3.019, 6.677], [5.168, 0.045, 8.222], [8.206, 8.943, 8.548], [1.142, 9.978, 10.003], [0.126, 0.5, 6.307], [1.202, 4.577, 5.788], [2.591, 0.856, 8.093], [0.35, 3.05, 12.232], [9.595, 8.329, 7.97], [6.825, 8.054, 6.231], [4.448, 6.875, 11.696], [2.78, 1.459, 6.592], [6.181, 8.947, 12.504], [8.992, 4.563, 5.986], [8.321, 6.141, 11.568], [10.44, 6.802, 5.996], [4.916, 0.951, 10.87], [10.389, 5.257, 6.468], [1.494, 9.726, 11.606], [3.793, 6.082, 8.605], [0.515, 8.914, 12.506], [9.235, 3.659, 10.227], [8.038, 0.953, 13.454], [3.939, 5.173, 5.492], [8.042, 10.459, 7.983], [7.034, 8.044, 7.86], [0.086, 0.824, 7.919], [4.993, 6.322, 7.562], [9.786, 8.22, 6.354], [7.77, 4.099, 6.976], [7.848, 9.036, 10.134], [9.235, 4.966, 9.195], [5.061, 10.386, 9.78], [6.305, 4.276, 6.318], [5.329, 0.082, 6.599], [9.318, 3.454, 11.87], [7.97, 1.132, 6.871], [10.423, 5.112, 8.103], [2.964, 9.027, 11.567], [6.473, 0.872, 13.786], [10.08, 3.688, 18.917], [5.918, 7.152, 22.476], [10.014, 7.043, 18.777], [4.802, 3.612, 18.893], [4.782, 0.204, 18.778], [7.733, 7.82, 15.101], [4.644, 8.813, 16.903], [8.68, 1.901, 20.714], [1.96, 8.898, 22.103], [4.546, 0.149, 21.003], [10.216, 5.172, 16.775], [9.794, 3.651, 21.003], [6.303, 5.534, 18.367], [5.958, 5.396, 20.52], [2.089, 3.587, 18.667], [10.238, 7.089, 15.045], [7.67, 5.249, 16.758], [8.36, 7.147, 22.529], [3.108, 0.149, 22.527], [3.431, 5.399, 20.715], [2.395, 5.145, 13.169], [0.667, 7.151, 22.475], [1.979, 7.274, 18.231], [5.918, 3.648, 22.478], [0.71, 8.897, 20.518], [3.108, 3.648, 22.531], [1.96, 5.398, 22.103], [8.359, 0.148, 22.527], [7.212, 8.898, 22.104], [3.011, 7.372, 15.307], [1.96, 1.896, 22.103], [4.891, 7.142, 18.895], [0.708, 5.399, 20.516], [6.918, 9.859, 16.548], [0.594, 8.84, 18.392], [2.425, 1.942, 16.811], [3.431, 1.9, 20.714], [8.682, 8.898, 20.714], [8.68, 5.4, 20.713], [8.807, 6.953, 16.567], [4.888, 5.348, 16.944], [4.048, 10.478, 14.902], [9.743, 9.003, 16.829], [8.359, 3.65, 22.53], [5.958, 1.891, 20.521], [3.638, 6.991, 17.1], [0.708, 1.89, 20.519], [3.61, 3.587, 17.256], [10.085, 0.16, 18.85], [7.211, 1.897, 22.105], [6.159, 9.049, 18.341], [3.723, 0.321, 16.871], [0.941, 5.346, 18.381], [1.014, 1.782, 18.32], [8.806, 3.647, 17.346], [4.545, 3.65, 21.007], [6.246, 1.951, 18.434], [3.108, 7.148, 22.528], [5.959, 8.896, 20.52], [3.846, 3.096, 14.298], [9.796, 0.15, 21.002], [7.211, 5.398, 22.105], [3.431, 8.899, 20.713], [0.668, 3.651, 22.472], [4.546, 7.151, 21.004], [5.918, 0.15, 22.476], [0.667, 0.149, 22.475], [1.994, 10.271, 17.939], [8.664, 0.337, 17.058], [7.347, 3.732, 18.775], [9.796, 7.149, 21.001], [7.594, 2.089, 16.861], [7.424, 0.228, 18.75], [10.096, 1.962, 16.957], [4.412, 1.258, 13.224], [5.883, 9.071, 14.805], [9.572, 8.844, 14.118], [8.449, 10.198, 12.408], [2.366, 5.195, 16.782], [4.919, 1.986, 16.892], [1.496, 5.954, 14.901]]}, "structure_after_r2SCAN": {"cell_angstrom": [10.5, 10.5, 28.0], "elements": "O O O O Si O O Si O O O Si O O Si O O Si O O O O O O O O O O Si O Si O Si O O Si O Si O O O O Si O Si O O Si O O Si Si Si O O Si O O O O O Si Si O Si Si O Si Si Si O O O O O O O O O O O Hf Hf O Hf Hf O O O O O O O O O O O O O Hf O Hf O Hf O O O Hf O O O O Hf O O O O O Hf O Hf O Hf Hf Hf Hf Hf Hf Hf Hf O O O Hf Hf O O Hf O O O Hf O Hf O O O Ho Ho Ho O O O Ho", "tags": "1011110101001111001100110100100110001000100101010101011100000001010010011121111122212121112221212222221212111222111122121121111121221222222211121111111111", "positions_angstrom": [[1.301, 2.025, 10.03], [8.316, 8.392, 5.648], [4.859, 4.338, 12.196], [2.878, 2.83, 12.08], [1.487, 2.139, 11.64], [7.372, 7.742, 17.678], [6.318, 6.711, 5.469], [3.324, 4.255, 12.881], [1.421, 1.264, 5.723], [9.103, 0.816, 14.45], [6.534, 1.057, 6.148], [5.37, 5.598, 6.161], [5.112, 8.862, 9.968], [4.536, 5.135, 9.722], [7.656, 8.986, 11.707], [8.977, 4.978, 12.44], [9.181, 1.003, 5.79], [1.27, 0.757, 9.02], [8.318, 2.414, 12.324], [1.535, 0.638, 12.244], [0.269, 9.429, 5.924], [5.67, 9.144, 5.956], [8.47, 7.639, 12.191], [3.182, 7.342, 9.412], [2.613, 5.385, 7.764], [6.838, 5.726, 11.116], [7.86, 4.992, 8.326], [8.038, 2.604, 7.506], [5.242, 5.494, 11.146], [3.978, 0.631, 5.924], [2.709, 4.539, 6.38], [9.207, 6.254, 10.163], [3.945, 8.013, 10.698], [3.137, 3.019, 6.677], [5.168, 0.045, 8.222], [8.206, 8.943, 8.548], [1.165, 9.937, 9.964], [0.126, 0.5, 6.307], [1.202, 4.577, 5.788], [2.591, 0.856, 8.093], [0.315, 3.048, 12.252], [9.595, 8.329, 7.97], [6.825, 8.054, 6.231], [4.566, 6.886, 11.634], [2.78, 1.459, 6.592], [6.221, 9.028, 12.324], [8.992, 4.563, 5.986], [8.344, 6.176, 11.539], [10.44, 6.802, 5.996], [4.905, 0.994, 10.882], [10.389, 5.257, 6.468], [1.538, 9.642, 11.56], [3.793, 6.082, 8.605], [0.709, 8.617, 12.435], [9.307, 3.668, 10.171], [8.117, 1.072, 13.214], [3.939, 5.173, 5.492], [8.042, 10.459, 7.983], [7.034, 8.044, 7.86], [0.086, 0.824, 7.919], [4.993, 6.322, 7.562], [9.786, 8.22, 6.354], [7.77, 4.099, 6.976], [7.899, 9.038, 10.101], [9.235, 4.966, 9.195], [5.066, 10.426, 9.785], [6.305, 4.276, 6.318], [5.329, 0.082, 6.599], [9.346, 3.526, 11.802], [7.97, 1.132, 6.871], [10.423, 5.112, 8.103], [3.059, 9.066, 11.498], [6.584, 0.942, 13.588], [10.215, 4.046, 18.408], [6.013, 7.586, 21.949], [10.087, 7.478, 18.219], [4.882, 4.064, 18.283], [4.863, 0.675, 18.288], [7.902, 8.15, 14.743], [4.68, 9.268, 16.548], [8.776, 2.334, 20.187], [2.056, 9.331, 21.576], [4.642, 0.583, 20.476], [10.188, 5.521, 16.375], [9.89, 4.085, 20.476], [6.326, 5.853, 17.87], [6.054, 5.829, 19.993], [2.185, 4.128, 17.985], [10.552, 7.489, 14.947], [7.691, 5.62, 16.306], [8.455, 7.58, 22.002], [3.204, 0.582, 22.0], [3.527, 5.833, 20.188], [2.325, 5.424, 12.597], [0.763, 7.584, 21.948], [2.064, 7.735, 17.672], [6.013, 4.082, 21.951], [0.806, 9.33, 19.991], [3.204, 4.082, 22.004], [2.055, 5.832, 21.576], [8.455, 0.582, 22.0], [7.308, 9.331, 21.577], [3.656, 7.867, 14.671], [2.056, 2.33, 21.576], [4.923, 7.495, 18.368], [0.804, 5.833, 19.989], [7.008, 10.171, 16.101], [0.69, 9.292, 17.886], [2.462, 2.323, 16.334], [3.527, 2.334, 20.187], [8.778, 9.332, 20.187], [8.775, 5.833, 20.186], [8.907, 7.26, 16.294], [4.961, 5.769, 16.383], [4.064, 10.836, 14.486], [9.818, 9.471, 16.348], [8.454, 4.084, 22.003], [6.054, 2.324, 19.994], [3.773, 7.404, 16.621], [0.803, 2.323, 19.992], [3.651, 4.04, 16.51], [10.16, 0.609, 18.344], [7.306, 2.33, 21.578], [6.272, 9.462, 17.876], [3.766, 0.736, 16.478], [1.03, 5.807, 17.787], [1.058, 2.282, 17.819], [8.853, 4.014, 16.885], [4.641, 4.083, 20.48], [6.263, 2.383, 17.908], [3.204, 7.582, 22.001], [6.055, 9.33, 19.993], [3.692, 3.726, 14.348], [9.892, 0.583, 20.474], [7.307, 5.832, 21.578], [3.527, 9.332, 20.186], [0.764, 4.084, 21.945], [4.642, 7.584, 20.477], [6.014, 0.583, 21.949], [0.763, 0.582, 21.948], [2.067, 10.69, 17.491], [8.724, 0.75, 16.658], [7.438, 4.102, 18.325], [9.892, 7.583, 20.474], [7.622, 2.469, 16.353], [7.476, 0.654, 18.293], [10.146, 2.372, 16.455], [4.701, 1.802, 13.199], [5.812, 9.242, 14.501], [9.716, 9.152, 14.051], [8.559, 10.249, 12.26], [2.409, 5.793, 16.044], [4.973, 2.384, 16.311], [1.874, 6.851, 14.129]]}, "notes_on_the_results": {"known_limit": "Where our DFT code holds a lanthanide's 4f shell in the core, it uses pslibrary's PAW files with an added f projector. That projector was set by agreement with VASP, so a repeat in VASP isn't wholly independent. "}, "run_times": ["melt and quench of 2 cells with the learned potential PET-MAD, 64 runs (154 atoms): 1,901 to 5,498 s each on 4 vCPUs (AMD EPYC, Intel Xeon).", "r²SCAN relaxation in our DFT code, 128 runs (154 atoms): 103 to 530 s each on 16 vCPUs (AMD EPYC, Intel Xeon).", "HSE06 single point in our DFT code, 4 runs (154 atoms): 610 to 1,066 s each on 16 vCPUs (AMD EPYC, Intel Xeon)."]}